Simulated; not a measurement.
{"formula": "YbAcON", "space_group": "Pca2_1", "property": "refractive index and optical absorption", "method": {"name": "r²SCAN by independent particles, moved to HSE06's gap, without excitons, local fields, phonons or spin–orbit coupling", "program": "dft", "known_error": "We have no test on compounds of ytterbium, and in our tests on 54 other crystals with direct gaps over 1.2 eV, it missed the refractive index measured below the gap by 3% on average."}, "notes": ["The onsets share the error of HSE06's gap. In our tests on two compounds of divalent ytterbium, HSE06's gap without spin–orbit coupling was 0.3 and 0.85 eV narrower than the measured one.", "HSE06 puts ytterbium's filled 4f levels too high, so a gap that starts from them is too narrow, and far too narrow with the coupling.", "The remaining notes are on the crystal's structure and ground state.", "r²SCAN binds trivalent Yb too weakly, by about 0.6 eV for each Yb atom beyond its usual error, and divalent YbCl₂ by 0.4, in our tests against measurement.", "r²SCAN puts ytterbium's filled 4f states too high, so the real gap may be much wider than r²SCAN's.", "With spin–orbit coupling a gap in r²SCAN is usually too narrow, so it needn't be nearer the real one than the gap without."], "caution": "Some of these results are doubtful; see the notes after them.", "values": {"refractive_index_at_long_wavelengths": 3.09, "electronic_permittivity": 9.56, "refractive_index_at_589_nm": 2.2, "refractive_index_at_589_nm_by_polarisation": {"along a": 2.35, "along b": 2.09, "along c": 2.14}, "birefringence_at_long_wavelengths": 0.152, "birefringence_at_589_nm": 0.262, "abbe_number": null, "onset_of_direct_absorption_at_1_per_μm_eV": 0.87, "onset_above_band_gap_eV": 0.03, "onset_of_direct_absorption_at_10_per_μm_eV": 1.2, "direct_absorption_at_589_nm_per_μm": 31, "efficiency_of_an_ideal_solar_cell_0.5_μm_thick_by_direct_absorption_percent": 26.9}, "structure": {"cell": {"a": 6.641, "b": 8.426, "c": 5.823}, "sites": [["Yb", "4a", 0.0777, 0.112, 0], ["Ac", "4a", 0.0587, 0.6421, 0.0045], ["O", "4a", 0.1032, 0.0961, 0.6206], ["N", "4a", 0.0652, 0.6424, 0.5512]], "relaxed_in": "r²SCAN", "starting_structure": "a calculated one from the Open Quantum Materials Database"}, "ground_state": {"method": "r²SCAN", "program": "dft", "energy_above_hull_meV_per_atom": 111, "magnetic_order": "none"}, "notes_on_the_results": {"notes": ["The shift to HSE06's gap, of 0.67 eV, is probably set by d or f levels. It would then be false for the other transitions, and this spectrum far from the real one.", "Every transition is moved up by 0.67 eV, which makes the least direct gap 0.85 eV, as in HSE06. That is also its band gap.", "The transition across r²SCAN's least direct gap, at Γ, is forbidden or nearly so: its Kane energy 2|p|²/m is under 0.01 eV. The first transition at that point whose mean Kane energy is 1 eV or more lies 3.00 eV higher.", "The polarisations' onsets lie close together: their spread, from where one reaches 1 per μm to where all do, is 0.06 eV.", "Up to 8 eV, the mean ε₂, smoothed by 0.1 eV, has peaks of 9.9 at 1.7 eV, 5.3 at 5.2 eV and 5.2 at 7.6 eV.", "Light of 589 nm lies above the direct gap, so the index there is the real part of a complex one, which we haven't tested and which can change fast with the wavelength. The mean index doesn't rise from 656 nm to 486, where it is 2.42 and 1.89, so it has no Abbe number.", "The mean indices, the absorption, its onsets and the efficiency are from n and k averaged over the three principal polarisations, whose permittivities are the eigenvalues of the complex tensor. The electronic permittivity is the mean of those eigenvalues in the static limit, and so needn't be the mean index squared. At 589 nm the three polarisations have indices of 2.09, 2.14 and 2.35, and coefficients 4πk/λ of 35, 23 and 36 per μm. Where the polarisations differ much, a real film or powder can be far from their mean, depending on its grains' size and orientation.", "Sunlight (AM1.5G) offers 52.4 mA/cm² above the band gap of 0.85 eV, of which a film 500 nm thick on a mirror, with no reflection at its front, absorbs 52.1. With only the radiative loss of a perfect absorber with that gap, a film's efficiency would be 26.9%. That is as uncertain as the absorption near the edge.", "The shift exceeds the gap that it corrects, so the strength of the absorption near the edge is uncertain. r²SCAN misplaces the f levels of Yb, so the transitions from or to them are unreliable.", "Spin–orbit coupling, which is left out, narrows the least direct gap by 0.32 eV, and may move the onsets by as much. A solar cell's efficiency could be far from this one.", "The remaining notes are on the crystal's structure and ground state.", "One compound that might be among its lowest competing phases, YbAc₉ (structure by analogy, space group Amm2, with 20 atoms in its primitive cell), went uncalculated, so the energy above the hull may be too low."]}, "run_times": {"this_property": ["HSE06 single point with band energies, 2 runs (16 atoms, 36 k-points): 7.1 min (bands at 5 k-points) and 8.0 min (bands at 6 k-points) on 32 vCPUs (Intel Xeon).", "r²SCAN single point with independent-particle optics, 2 runs (16 atoms, 96 k-points): 3.0 min (1 k-point for the optics, 88 empty bands) and 41 min (131 empty bands, k·p interpolation between the k-points) on 4 vCPUs (Intel Xeon).", "Together these used 11 vCPU-hours."]}}